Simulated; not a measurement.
{"formula": "Zn2TeSe", "space_group": "Cm", "property": "self-trapping of a carrier as a small polaron", "of": {"carrier": "hole"}, "method": {"name": "r²SCAN+rVV10 supercell at one k-point, searched from several distortions in PBEsol, with the carrier's self-interaction avoided by taking its energy from an orbital of the distorted, neutral cell and its forces from a run with a twentieth of it", "program": "VASP 6.6.1, with our DFT code for the permittivities", "known_error": "In 34 cases in oxides and halides, of which only three were free holes, it agreed with measurement on whether a carrier traps itself."}, "notes": ["Only a few of the crystal's bonds and sites were distorted, so a trap elsewhere isn't ruled out.", "The values leave out spin–orbit coupling.", "The remaining notes are on the crystal's structure and ground state.", "The gap in r²SCAN+rVV10 is typically 20 to 30% too narrow, by our tests.", "With spin–orbit coupling a gap in r²SCAN+rVV10 is usually too narrow, so it needn't be nearer the real one than the gap without."], "caution": "Some of these results are doubtful; see the notes after them.", "structure": {"cell": {"a": 13.736, "b": 4.154, "c": 7.17, "beta": 100.22}, "sites": [["Zn", "2a", 0, 0, 0], ["Zn", "2a", 0.2363, 0, 0.7482], ["Zn", "2a", 0.4827, 0, 0.4668], ["Zn", "2a", 0.7463, 0, 0.2215], ["Te", "2a", 0.4301, 0, 0.8009], ["Te", "2a", 0.6761, 0, 0.54], ["Se", "2a", 0.1819, 0, 0.0543], ["Se", "2a", 0.9276, 0, 0.2906]], "relaxed_in": "r²SCAN+rVV10", "starting_structure": "a calculated one from the Alexandria database"}, "values": {"trapping_energy_eV": 0.0}, "ground_state": {"method": "r²SCAN+rVV10", "program": "our DFT code", "energy_above_hull_meV_per_atom": 18, "magnetic_order": "none"}, "notes_on_the_results": {"notes": ["The supercell has 48 atoms, and its images lie 11.0 Å apart. In that cell, at one mean-value k-point, away from Γ, VASP relaxed seven starting distortions with PBEsol, in which none bound the hole, and then the likeliest of them with r²SCAN+rVV10. In r²SCAN+rVV10, at that k-point, the undistorted cell's highest filled orbital is 44% on Te, 35% on Se and 21% on Zn, counting only what lies within spheres about the atoms.", "No self-trapped hole was found. From the likeliest starting structure it spread too far to count as localised in both functionals, even when the forces that it exerts on the atoms were artificially increased. So the trapping energy is given as 0. A large polaron, wider than the cell, isn't ruled out.", "A starting distortion around a single atom was calculated for Te, Se and Zn. A lower state may have been missed, since the starting structures covered one of the two sites of Se and one of the four sites of Zn. The valence-band top is mixed with Zn's 3d levels, which r²SCAN+rVV10 puts too high. That favours a free hole, so a hole that would trap itself may have been missed.", "Another form of this crystal is 4 meV per atom lower, so this one may be unstable to a distortion that this supercell can't hold."]}, "run_times": {"this_property": ["Our DFT code, r²SCAN single point, 2 runs (8 atoms): 9 s (60 k-points) and 20 s (192 k-points) on 4 vCPUs (AMD EPYC).", "Our DFT code, r²SCAN single point with band energies, 3 runs (8 atoms, 60 k-points): from 11 s (bands at 15 k-points) to 27 s (bands at 108 k-points) on 4 vCPUs (AMD EPYC), summing to 49 s.", "Our DFT code, r²SCAN DFPT Γ-point phonons, permittivity and Born charges with their ground state (8 atoms, 80 k-points, 480-point k-mesh for the density and further k-points of its own for the field's response): 2.2 min on 16 vCPUs (AMD EPYC)."]}}